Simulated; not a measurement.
{"formula": "AgZn4Al", "space_group": "F-43m", "property": "Bader charges", "method": {"name": "r²SCAN, with Bader's analysis of the density", "program": "our DFT code", "known_error": "In our tests on over 100 crystals, our DFT code's and VASP's mean charges of an element differed by 0.01 e in the median, and by about 0.3 e at most, in perchlorates, where our DFT code's match a calculation with all the electrons."}, "notes": ["A Bader charge is not an oxidation state: in a salt it's usually smaller, and in an alloy it also counts how the atoms share the space.", "Our own script averages the atoms' charges, and gives any maximum of the density on a bond between two like atoms of a non-metal or metalloid to those atoms.", "Electrons between the atoms, as in an electride, count as an atom's unless the density has a maximum there."], "structure": {"cell": {"a": 7.132}, "sites": [["Ag", "4a", 0, 0, 0], ["Zn", "16e", 0.6251, 0.6251, 0.6251], ["Al", "4c", 0.25, 0.25, 0.25]], "relaxed_in": "r²SCAN", "starting_structure": "a calculated one from the Alexandria database"}, "values": {"mean_charges_e": {"Ag": -0.23, "Zn": -0.1, "Al": 0.63}, "mean_basin_volumes_Å3": {"Ag": 18.8, "Zn": 14.3, "Al": 14.9}}, "ground_state": {"method": "r²SCAN", "program": "our DFT code", "energy_above_hull_meV_per_atom": 82, "magnetic_order": "none"}, "run_times": {"this_property": ["Our DFT code, r²SCAN single point with Bader charges (6 atoms, 1,024 k-points): 22 s on 4 vCPUs (Intel Xeon)."]}}